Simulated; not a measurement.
{"material": "Mo₀.₅W₀.₅Te₂ on PtSe₂", "family": "stacked monolayers of transition-metal dichalcogenides", "design": {"first": "PtSe2", "second": "Mo0.5W0.5Te2"}, "what": "The band offsets of one monolayer on another. The barrier for an electron is the second sheet's conduction edge less the first's, and for a hole the first's valence edge less the second's. Where a sheet's two faces are of different elements, the one named last faces the other sheet. A polar sheet's free structure may be given either way up. No sheet's stability was tested. Structures are Cartesian, in Å.", "method": "Each free sheet is relaxed in r²SCAN+rVV10 within its structure type, after a rough relaxation in PBEsol. Its band edges against the vacuum are HSE06's, with r²SCAN's shift by spin–orbit coupling. A slightly strained common cell, relaxed in r²SCAN+rVV10, adds the dipole that joining makes. It stands for a twisted or incommensurate stack, on which the spacing and binding depend. The sheets' mixing of states and screening of each other are left out, as are excitons, and an alloy is one ordered cell. All is in VASP, without spin polarisation.", "check_against_measurements": {"summary": "Five measured barriers for electrons, all between dichalcogenides of Mo, W or Pt, were missed by 0.07 eV on average, and the difference between two that share a sheet by 0.13 eV, against 0.29 for predicting no change. Three are differences of excitons' energies that neglect their binding, so are probably too small (Baranowski 2017, Catanzaro 2023, Zhao 2024), one is converted from a valence offset (Li 2021, with Goryca 2019's gaps), and the only one from tunnelling spectra was missed by 0.26 eV (Zhang 2025). No polar sheet, no sheet of Zr, Hf or Pd, and no gap or binding energy was checked.", "properties": {"barrier for electrons": {"bar": "missed, with only five measured junctions and four independent changes, where it asks for six of each (their error in a change was 0.13 eV, against 0.29 for predicting none)", "least_change_taken_as_resolved": "0.3 eV"}}, "failed": {"barrier for holes": "an error in a change of 1.12 eV, against a bar of 0.35 and 1.07 for predicting no change, mostly through three doubtful measurements among nine"}}, "warnings": ["The telluride alloy is in its prismatic form. Grown crystals with over about 8% of W are distorted semimetals instead (Rhodes et al., arXiv:1610.02480)."], "first": {"name": "PtSe2", "formula": "PtSe2", "structure_type": "octahedra, like CdI₂", "edges_against_the_facing_vacuum_eV": {"r2SCAN": {"valence": -5.928, "conduction": -4.34}, "HSE06": {"valence": -6.099, "conduction": -4.167}, "HSE06_with_spin_orbit_shift": {"valence": -5.895, "conduction": -4.154}}, "edges_in_this_cell's_zone": ["Γ", "0.49 Å⁻¹ from Γ"], "gap_eV": 1.741, "least_direct_gap_eV": 2.075, "vacuum_rise_from_far_to_facing_side_eV": 0.0, "before_relaxing": {"symbols": ["Se", "Pt", "Se"], "cell": [[3.6608, 0.0, 0.0], [-1.8304, 3.170346, 0.0], [0.0, 0.0, 16.888908]], "positions": [[-0.0, 2.113564, 7.0], [0.0, 0.0, 8.444454], [1.8304, 1.056782, 9.888908]]}, "relaxed": {"symbols": ["Se", "Pt", "Se"], "cell": [[3.688999, 0.0, 0.0], [-1.844499, 3.194767, 0.0], [0.0, 0.0, 16.65252]], "positions": [[-0.0, 2.129845, 7.0], [-0.0, 0.0, 8.32626], [1.844499, 1.064922, 9.65252]]}}, "second": {"name": "Mo0.5W0.5Te2", "formula": "MoWTe4", "structure_type": "trigonal prisms, with the metals ordered in a 2×2 cell", "edges_against_the_facing_vacuum_eV": {"r2SCAN": {"valence": -4.936, "conduction": -3.776}, "HSE06": {"valence": -5.115, "conduction": -3.632}, "HSE06_with_spin_orbit_shift": {"valence": -4.917, "conduction": -3.631}}, "edges_in_this_cell's_zone": ["K", "K"], "gap_eV": 1.286, "least_direct_gap_eV": 1.286, "vacuum_rise_from_far_to_facing_side_eV": 0.0, "before_relaxing": {"symbols": ["Te", "Mo", "Te", "Te", "Mo", "Te", "Te", "W", "Te", "Te", "W", "Te"], "cell": [[7.1788, 0.0, 0.0], [-3.5894, 6.217023, 0.0], [0.0, 0.0, 17.58497]], "positions": [[0.0, 2.072341, 7.0], [0.0, 0.0, 8.792485], [0.0, 2.072341, 10.58497], [-1.7947, 5.180853, 7.0], [-1.7947, 3.108512, 8.792485], [-1.7947, 5.180853, 10.58497], [3.5894, 2.072341, 7.0], [3.5894, 0.0, 8.792485], [3.5894, 2.072341, 10.58497], [1.7947, 5.180853, 7.0], [1.7947, 3.108512, 8.792485], [1.7947, 5.180853, 10.58497]]}, "relaxed": {"symbols": ["Te", "Mo", "Te", "Te", "Mo", "Te", "Te", "W", "Te", "Te", "W", "Te"], "cell": [[7.086138, -5.8e-05, 0.0], [-3.543119, 6.136863, 0.0], [0.0, 0.0, 17.595592]], "positions": [[-0.000896, 2.045103, 7.0], [0.002971, 0.001715, 8.797796], [-0.000896, 2.045103, 10.595592], [-1.772456, 5.113535, 7.0], [-1.768588, 3.070147, 8.797796], [-1.772456, 5.113535, 10.595592], [3.544124, 2.046201, 7.002349], [-0.003405, 6.134897, 8.797796], [3.544124, 2.046201, 10.593243], [1.772564, 5.114632, 7.002349], [1.768154, 3.066465, 8.797796], [1.772564, 5.114632, 10.593243]]}}, "alignment": "type II, with electrons in PtSe₂ and holes in Mo₀.₅W₀.₅Te₂, 0.96 eV apart", "barriers_from_first_into_second_eV": {"electron": 0.327, "hole": -0.782}, "stack": {"principal_strains": [[0.0083, 0.0082], [-0.008, -0.0081]], "spacing_A": 3.65, "rigid_binding_meV_per_A2": 16.2, "rise_of_second_sheet_by_the_dipole_eV": -0.197, "before_relaxing": {"symbols": ["Se", "Pt", "Se", "Se", "Pt", "Se", "Se", "Pt", "Se", "Se", "Pt", "Se", "Se", "Pt", "Se", "Se", "Pt", "Se", "Se", "Pt", "Se", "Se", "Pt", "Se", "Se", "Pt", "Se", "Se", "Pt", "Se", "Se", "Pt", "Se", "Se", "Pt", "Se", "Se", "Pt", "Se", "Se", "Pt", "Se", "Se", "Pt", "Se", "Se", "Pt", "Se", "Se", "Pt", "Se", "Se", "Pt", "Se", "Se", "Pt", "Se", "Se", "Pt", "Se", "Se", "Pt", "Se", "Se", "Pt", "Se", "Se", "Pt", "Se", "Se", "Pt", "Se", "Se", "Pt", "Se", "Te", "Mo", "Te", "Te", "Mo", "Te", "Te", "W", "Te", "Te", "W", "Te", "Te", "Mo", "Te", "Te", "Mo", "Te", "Te", "W", "Te", "Te", "W", "Te", "Te", "Mo", "Te", "Te", "Mo", "Te", "Te", "W", "Te", "Te", "W", "Te", "Te", "Mo", "Te", "Te", "Mo", "Te", "Te", "W", "Te", "Te", "W", "Te", "Te", "Mo", "Te", "Te", "Mo", "Te", "Te", "W", "Te", "Te", "W", "Te", "Te", "Mo", "Te", "Te", "Mo", "Te", "Te", "W", "Te", "Te", "W", "Te", "Te", "Mo", "Te", "Te", "Mo", "Te", "Te", "W", "Te", "Te", "W", "Te"], "cell": [[18.597157, 0.0, 0.0], [-9.298519, 16.105754, 0.0], [0.0, 0.0, 23.677112]], "positions": [[8e-06, 2.147434, 7.0], [0.0, 0.0, 8.32626], [1.859719, 1.073717, 9.65252], [-1.859696, 5.368585, 7.0], [-1.859704, 3.221151, 8.32626], [1.5e-05, 4.294867, 9.65252], [-3.7194, 8.589736, 7.0], [-3.719408, 6.442302, 8.32626], [-1.859689, 7.516018, 9.65252], [-5.579104, 11.810887, 7.0], [-5.579111, 9.663452, 8.32626], [-3.719393, 10.737169, 9.65252], [-7.438808, 15.032038, 7.0], [-7.438815, 12.884603, 8.32626], [-5.579096, 13.95832, 9.65252], [3.719439, 2.147434, 7.0], [3.719431, 0.0, 8.32626], [5.57915, 1.073717, 9.65252], [1.859735, 5.368585, 7.0], [1.859728, 3.221151, 8.32626], [3.719447, 4.294867, 9.65252], [3.1e-05, 8.589736, 7.0], [2.4e-05, 6.442302, 8.32626], [1.859743, 7.516018, 9.65252], [-1.859673, 11.810887, 7.0], [-1.85968, 9.663452, 8.32626], [3.9e-05, 10.737169, 9.65252], [-3.719376, 15.032038, 7.0], [-3.719384, 12.884603, 8.32626], [-1.859665, 13.95832, 9.65252], [7.43887, 2.147434, 7.0], [7.438863, 0.0, 8.32626], [9.298582, 1.073717, 9.65252], [5.579167, 5.368585, 7.0], [5.579159, 3.221151, 8.32626], [7.438878, 4.294867, 9.65252], [3.719463, 8.589736, 7.0], [3.719455, 6.442302, 8.32626], [5.579174, 7.516018, 9.65252], [1.859759, 11.810887, 7.0], [1.859751, 9.663452, 8.32626], [3.71947, 10.737169, 9.65252], [5.5e-05, 15.032038, 7.0], [4.7e-05, 12.884603, 8.32626], [1.859766, 13.95832, 9.65252], [11.158302, 2.147434, 7.0], [11.158294, 0.0, 8.32626], [13.018013, 1.073717, 9.65252], [9.298598, 5.368585, 7.0], [9.29859, 3.221151, 8.32626], [11.158309, 4.294867, 9.65252], [7.438894, 8.589736, 7.0], [7.438887, 6.442302, 8.32626], [9.298605, 7.516018, 9.65252], [5.57919, 11.810887, 7.0], [5.579183, 9.663452, 8.32626], [7.438902, 10.737169, 9.65252], [3.719486, 15.032038, 7.0], [3.719479, 12.884603, 8.32626], [5.579198, 13.95832, 9.65252], [14.877733, 2.147434, 7.0], [14.877726, 0.0, 8.32626], [16.737445, 1.073717, 9.65252], [13.018029, 5.368585, 7.0], [13.018022, 3.221151, 8.32626], [14.877741, 4.294867, 9.65252], [11.158325, 8.589736, 7.0], [11.158318, 6.442302, 8.32626], [13.018037, 7.516018, 9.65252], [9.298622, 11.810887, 7.0], [9.298614, 9.663452, 8.32626], [11.158333, 10.737169, 9.65252], [7.438918, 15.032038, 7.0], [7.43891, 12.884603, 8.32626], [9.298629, 13.95832, 9.65252], [12.266316, 3.237573, 16.677112], [13.590359, 4.772287, 14.879316], [12.266316, 3.237573, 13.08152], [2.3036, 15.892093, 16.677112], [12.926161, 1.321054, 14.879316], [2.3036, 15.892093, 13.08152], [9.607393, 5.538817, 16.674763], [0.313833, 16.275028, 14.879316], [9.607393, 5.538817, 13.083869], [8.943197, 2.087584, 16.674763], [10.27655, 3.620507, 14.879316], [8.943197, 2.087584, 13.083869], [6.952859, 7.839217, 16.677112], [8.276903, 9.373931, 14.879316], [6.952859, 7.839217, 13.08152], [6.288663, 4.387983, 16.677112], [7.612705, 5.922698, 14.879316], [6.288663, 4.387983, 13.08152], [4.293936, 10.140461, 16.674763], [4.298896, 4.770918, 14.879316], [4.293936, 10.140461, 13.083869], [3.62974, 6.689228, 16.674763], [4.963093, 8.222151, 14.879316], [3.62974, 6.689228, 13.083869], [5.624466, 0.936751, 16.677112], [6.948509, 2.471465, 14.879316], [5.624466, 0.936751, 13.08152], [-4.33825, 13.591271, 16.677112], [-3.014208, 15.125986, 14.879316], [-4.33825, 13.591271, 13.08152], [2.965543, 3.237995, 16.674763], [-6.328017, 13.974206, 14.879316], [2.965543, 3.237995, 13.083869], [-6.997173, 15.892516, 16.674763], [3.634699, 1.319685, 14.879316], [-6.997173, 15.892516, 13.083869], [1.639403, 12.440861, 16.677112], [2.963446, 13.975575, 14.879316], [1.639403, 12.440861, 13.08152], [0.975206, 8.989627, 16.677112], [2.299248, 10.524342, 14.879316], [0.975206, 8.989627, 13.08152], [-1.01952, 14.742105, 16.674763], [-1.014561, 9.372562, 14.879316], [-1.01952, 14.742105, 13.083869], [-1.683716, 11.290872, 16.674763], [-0.350363, 12.823795, 14.879316], [-1.683716, 11.290872, 13.083869], [0.311009, 5.538395, 16.677112], [1.635052, 7.073109, 14.879316], [0.311009, 5.538395, 13.08152], [-0.353188, 2.087161, 16.677112], [0.970855, 3.621876, 14.879316], [-0.353188, 2.087161, 13.08152], [-2.347914, 7.839639, 16.674763], [16.254202, 2.470096, 14.879316], [-2.347914, 7.839639, 13.083869], [15.585047, 4.388406, 16.674763], [-1.678757, 5.921329, 14.879316], [15.585047, 4.388406, 13.083869], [8.281253, 14.741683, 16.677112], [18.903815, 0.170643, 14.879316], [8.281253, 14.741683, 13.08152], [7.617056, 11.290449, 16.677112], [8.941099, 12.825164, 14.879316], [7.617056, 11.290449, 13.08152], [14.920849, 0.937173, 16.674763], [5.627289, 11.673384, 14.879316], [14.920849, 0.937173, 13.083869], [4.958134, 13.591694, 16.674763], [6.291487, 15.124617, 14.879316], [4.958134, 13.591694, 13.083869], [-5.002447, 10.140039, 16.677112], [-3.678404, 11.674753, 14.879316], [-5.002447, 10.140039, 13.08152], [12.930513, 6.688805, 16.677112], [14.254555, 8.22352, 14.879316], [12.930513, 6.688805, 13.08152], [10.935787, 12.441283, 16.674763], [10.940746, 7.07174, 14.879316], [10.935787, 12.441283, 13.083869], [10.27159, 8.99005, 16.674763], [11.604943, 10.522973, 14.879316], [10.27159, 8.99005, 13.083869]]}, "relaxed": {"symbols": ["Se", "Pt", "Se", "Se", "Pt", "Se", "Se", "Pt", "Se", "Se", "Pt", "Se", "Se", "Pt", "Se", "Se", "Pt", "Se", "Se", "Pt", "Se", "Se", "Pt", "Se", "Se", "Pt", "Se", "Se", "Pt", "Se", "Se", "Pt", "Se", "Se", "Pt", "Se", "Se", "Pt", "Se", "Se", "Pt", "Se", "Se", "Pt", "Se", "Se", "Pt", "Se", "Se", "Pt", "Se", "Se", "Pt", "Se", "Se", "Pt", "Se", "Se", "Pt", "Se", "Se", "Pt", "Se", "Se", "Pt", "Se", "Se", "Pt", "Se", "Se", "Pt", "Se", "Se", "Pt", "Se", "Te", "Mo", "Te", "Te", "Mo", "Te", "Te", "W", "Te", "Te", "W", "Te", "Te", "Mo", "Te", "Te", "Mo", "Te", "Te", "W", "Te", "Te", "W", "Te", "Te", "Mo", "Te", "Te", "Mo", "Te", "Te", "W", "Te", "Te", "W", "Te", "Te", "Mo", "Te", "Te", "Mo", "Te", "Te", "W", "Te", "Te", "W", "Te", "Te", "Mo", "Te", "Te", "Mo", "Te", "Te", "W", "Te", "Te", "W", "Te", "Te", "Mo", "Te", "Te", "Mo", "Te", "Te", "W", "Te", "Te", "W", "Te", "Te", "Mo", "Te", "Te", "Mo", "Te", "Te", "W", "Te", "Te", "W", "Te"], "cell": [[18.597157, 0.0, 0.0], [-9.298519, 16.105754, 0.0], [0.0, 0.0, 23.895157]], "positions": [[0.000317, 2.147216, 7.003056], [-0.000396, 0.000325, 8.316804], [1.858974, 1.077319, 9.627691], [-1.859312, 5.368431, 7.002411], [16.738537, 3.219578, 8.315754], [-0.000242, 4.292014, 9.626703], [-3.719846, 8.589699, 7.001314], [14.877268, 6.442583, 8.311979], [-1.854672, 7.512895, 9.619733], [-5.578841, 11.811598, 7.000003], [-5.578986, 9.663591, 8.312679], [-3.718597, 10.738925, 9.627752], [-7.439831, 15.031387, 7.001689], [-7.439431, 12.885047, 8.314375], [-5.583799, 13.958043, 9.627027], [3.719781, 2.147462, 7.002704], [3.717542, -0.000522, 8.314122], [5.578758, 1.075191, 9.616712], [1.860117, 5.368187, 7.000451], [1.859413, 3.219875, 8.315783], [3.721588, 4.299857, 9.627115], [-0.000391, 8.588987, 7.002256], [0.000662, 6.442854, 8.313913], [1.860828, 7.513391, 9.629408], [-1.859861, 11.811384, 7.003218], [-1.860862, 9.663881, 8.314697], [0.001693, 10.736518, 9.628315], [-3.719783, 15.031909, 7.002147], [-3.71835, 12.884128, 8.315003], [-1.864193, 13.955035, 9.625703], [7.438491, 2.147345, 7.002236], [7.439729, -0.000652, 8.312435], [9.301941, 1.068182, 9.624695], [5.579275, 5.369113, 7.001294], [5.579301, 3.222328, 8.314092], [7.443614, 4.293991, 9.62587], [3.719223, 8.58922, 7.000087], [3.719687, 6.442888, 8.312636], [5.573628, 7.515176, 9.627432], [1.859876, 11.810642, 7.003248], [1.860095, 9.662371, 8.31486], [3.715841, 10.740361, 9.622077], [0.00082, 15.032403, 7.001279], [0.000374, 12.885484, 8.316295], [1.860618, 13.962226, 9.628479], [11.158257, 2.146957, 7.0], [11.158268, -0.000495, 8.312886], [13.01659, 1.074459, 9.629916], [9.298307, 5.368309, 7.002756], [9.298519, 3.2201, 8.314515], [11.157494, 4.295013, 9.628703], [7.439318, 8.59016, 7.002628], [7.438074, 6.443435, 8.315992], [9.297727, 7.515648, 9.629635], [5.578847, 11.810992, 7.002506], [5.57887, 9.662528, 8.312318], [7.437492, 10.73247, 9.619913], [3.720213, 15.03198, 7.00092], [3.718084, 12.884112, 8.314528], [5.583468, 13.961784, 9.620949], [14.877309, 2.148108, 7.001945], [14.878768, 0.000914, 8.315003], [16.736592, 1.072476, 9.629615], [13.017549, 5.367892, 7.002123], [13.016974, 3.22088, 8.31471], [14.871376, 4.293476, 9.621135], [11.15882, 8.589699, 7.00184], [11.15863, 6.442413, 8.315562], [13.019181, 7.522896, 9.622012], [9.298815, 11.810036, 7.001784], [9.29964, 9.662103, 8.315721], [11.160219, 10.736856, 9.629432], [7.438877, 15.032252, 7.002447], [7.439773, 12.885791, 8.313683], [9.302964, 13.954931, 9.627021], [12.267574, 3.237361, 16.89447], [13.590712, 4.770664, 15.086443], [12.27023, 3.234556, 13.271366], [2.304721, 15.891995, 16.894427], [12.925906, 1.320378, 15.08463], [2.304258, 15.893336, 13.269457], [9.606051, 5.539186, 16.891583], [9.613101, 0.17079, 15.085039], [9.606169, 5.538216, 13.273113], [8.941954, 2.088157, 16.892029], [10.277861, 3.621527, 15.084069], [8.941422, 2.092181, 13.27884], [6.954293, 7.838958, 16.894448], [8.277234, 9.374104, 15.085159], [6.956423, 7.840403, 13.273134], [6.289782, 4.388003, 16.894571], [7.612356, 5.922481, 15.083812], [6.284028, 4.388163, 13.275424], [4.292631, 10.140592, 16.892236], [4.297271, 4.770318, 15.084847], [4.297004, 10.136366, 13.281983], [3.628434, 6.689471, 16.891769], [4.964694, 8.219911, 15.085127], [3.628843, 6.688766, 13.271527], [5.625656, 0.936577, 16.895157], [6.947861, 2.47276, 15.087122], [5.626368, 0.935218, 13.286295], [-4.336895, 13.590938, 16.894569], [-3.013306, 15.124715, 15.086786], [-4.333837, 13.589268, 13.273685], [2.963969, 3.238213, 16.891925], [-6.326559, 13.973277, 15.084566], [2.962536, 3.236161, 13.276408], [-6.998587, 15.892733, 16.891817], [3.633659, 1.318808, 15.085962], [-6.996044, 15.888415, 13.27608], [1.640404, 12.440617, 16.89437], [2.960721, 13.975372, 15.085401], [1.641222, 12.438392, 13.272174], [0.976419, 8.989669, 16.894404], [2.299062, 10.523874, 15.084685], [0.976595, 8.989323, 13.271098], [-1.020634, 14.742344, 16.891923], [-1.014025, 9.373745, 15.084597], [-1.016747, 14.746736, 13.278195], [-1.684943, 11.291226, 16.891631], [-0.349963, 12.823511, 15.083258], [-1.686703, 11.291914, 13.273542], [0.312315, 5.538363, 16.894591], [1.635335, 7.07436, 15.084836], [0.314, 5.543472, 13.273678], [-0.351935, 2.08697, 16.894274], [0.96955, 3.622399, 15.08426], [-0.350684, 2.088434, 13.270733], [-2.349257, 7.840143, 16.892384], [16.255505, 2.468453, 15.084429], [-2.35291, 7.842299, 13.285166], [15.583924, 4.388581, 16.892303], [-1.677514, 5.922317, 15.08672], [15.588875, 4.389609, 13.283577], [8.282426, 14.741842, 16.894505], [0.306384, 0.171054, 15.083618], [8.278811, 14.743376, 13.274252], [7.618402, 11.29039, 16.895], [8.941591, 12.827494, 15.086056], [7.620184, 11.295255, 13.282768], [14.919594, 0.937404, 16.891748], [5.627378, 11.672988, 15.087371], [14.918093, 0.937143, 13.273242], [4.956624, 13.592003, 16.892328], [6.290563, 15.124548, 15.084968], [4.952368, 13.589818, 13.28344], [-5.001405, 10.139917, 16.894511], [-3.678866, 11.673505, 15.084509], [-5.005441, 10.138893, 13.272067], [12.931497, 6.688525, 16.894791], [-4.345039, 8.223374, 15.086887], [12.931924, 6.683449, 13.279729], [10.934545, 12.44171, 16.891769], [10.939973, 7.071376, 15.083967], [10.935817, 12.443254, 13.272487], [10.27022, 8.990296, 16.891685], [11.604079, 10.523423, 15.084436], [10.271931, 8.992331, 13.273627]]}}, "run_times": ["r²SCAN+rVV10 relaxation of a free sheet in VASP, on 9×9 k-points (3 atoms): 258 s on 16 vCPUs (Intel Xeon).", "r²SCAN and HSE06 bands of a free sheet in VASP, on 12×12 k-points (3 atoms): 101 s on 16 vCPUs (AMD EPYC).", "r²SCAN bands of a free sheet with spin–orbit coupling in VASP, on 24×24 k-points (3 atoms): 111 s on 16 vCPUs (AMD EPYC).", "r²SCAN+rVV10 relaxation of a free sheet in VASP, on 5×5 k-points (12 atoms): 1,898 s on 16 vCPUs (Intel Xeon).", "r²SCAN and HSE06 bands of a free sheet in VASP, on 6×6 k-points (12 atoms): 557 s on 60 vCPUs (Intel Xeon).", "r²SCAN bands of a free sheet with spin–orbit coupling in VASP, on 6×6 k-points (12 atoms): 683 s on 60 vCPUs (Intel Xeon).", "r²SCAN+rVV10 search for the stack's spacing in VASP, on 2×2 k-points (159 atoms): 13,625 s on 60 vCPUs (AMD EPYC).", "r²SCAN+rVV10 relaxation of the stack in VASP, on 2×2 k-points (159 atoms): 8,206 s on 60 vCPUs (AMD EPYC).", "r²SCAN+rVV10 energy and dipole of the stack in VASP, on 2×2 k-points (159 atoms): 4,888 s on 60 vCPUs (AMD EPYC).", "r²SCAN+rVV10 energy and dipole of the stack's lower sheet in VASP, on 2×2 k-points (75 atoms): 1,831 s on 60 vCPUs (AMD EPYC).", "r²SCAN+rVV10 energy and dipole of the stack's upper sheet in VASP, on 2×2 k-points (84 atoms): 2,851 s on 60 vCPUs (AMD EPYC)."]}